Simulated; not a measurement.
{"formula": "Ti6Al2Ge", "space_group": "P-62m", "property": "a calculation that gave no result", "of": {"calculation": "magnetocrystalline anisotropy", "settings": {"functional": "r2SCAN", "self-consistent": false}}, "method": {"name": "magnetocrystalline anisotropy, for the crystal as relaxed in r²SCAN", "program": "dft"}, "notes": ["The remaining notes are on the crystal's structure and ground state.", "r²SCAN can give a metal moments that are too large, or that the real one lacks, and can choose the wrong order."], "caution": "The crystal's structure or ground state is in some doubt; see the notes after the results.", "structure": {"cell": {"a": 7.289, "c": 3.28}, "sites": [["Ti", "3f", 0.2698, 0, 0], ["Ti", "3g", 0.6094, 0, 0.5], ["Al", "2c", "1/3", "2/3", 0], ["Ge", "1b", 0, 0, 0.5]], "relaxed_in": "r²SCAN", "starting_structure": "a calculated one from the Alexandria database"}, "ground_state": {"method": "r²SCAN", "program": "dft", "energy_above_hull_meV_per_atom": 51, "magnetic_order": "antiferromagnetic"}, "notes_on_the_results": {"notes": ["The anisotropy is not settled, since the spins' response to spin–orbit coupling could not be solved.", "The remaining notes are on the crystal's structure and ground state.", "In its magnetic order, a distortion strains the crystal by up to 0.3%, which is averaged out in the structure that is given."]}, "run_times": {"this_calculation": ["r²SCAN single point with force-theorem magnetic anisotropy, stopped by an error (18 atoms, 135 k-points, spin-polarised): 2.2 min on 16 vCPUs (Intel Xeon)."]}}